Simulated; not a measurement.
{"formula": "Sc5CuAu4", "space_group": "P4/mmm", "property": "relaxed structure and formation energy", "method": {"name": "r²SCAN", "program": "our DFT code", "known_error": "On alloys and other crystals with few anions or none in our tests, it missed measured formation enthalpies by 0.05 eV per atom and volumes by 1.5% on average. Its competing phases and elements may have used any of our builds. Put on one zero, their energies agreed within 0.13 meV per atom in nine of ten, but about one magnetic run in fifty ended in another state."}, "notes": ["A learned potential took the relaxation's first steps, and DFT finished it. No distortion of lower symmetry was looked for, except any that an order of spins or orbitals brings, so the crystal may be unstable against one.", "The values with spin–orbit coupling rest on a further run, with no atom moved. All the others leave it out. In our tests on six compounds, our DFT code and VASP differed by 0.01 eV per atom on average in the coupling's effect on the formation energy.", "The hull is built from a list of measured and predicted phases of these elements, in the same method. Most of those were relaxed by a learned potential and then loosely by DFT, which in a few left the potential's cell as it was.", "In our tests the cohesive energies of 22 transition metals missed by 0.4 eV per atom on average, and a compound carries its elements' errors in proportion.", "The states at the Fermi level are averaged over about 0.1 eV.", "A label such as Sc1 counts that element's sites, in the structure's order.", "The formation energy is relative to hcp Sc (ferromagnetic in r²SCAN, unlike the real metal; the moments lower that metal by about 40 meV per Sc atom), fcc Cu and fcc Au.", "Our list of phases has no other structure of this formula, so none was compared."], "structure": {"cell": {"a": 3.353, "c": 16.821}, "sites": [["Sc", "1a", 0, 0, 0], ["Sc", "2g", 0, 0, 0.2035], ["Sc", "2g", 0, 0, 0.4067], ["Cu", "1d", 0.5, 0.5, 0.5], ["Au", "2h", 0.5, 0.5, 0.1029], ["Au", "2h", 0.5, 0.5, 0.3057]], "relaxed_in": "r²SCAN", "before_relaxation": {"source": "a calculated one from the Alexandria database", "space_group": "P4/mmm", "cell": {"a": 3.377, "c": 16.981}, "sites": [["Sc", "1a", 0, 0, 0], ["Sc", "2g", 0, 0, 0.2035], ["Sc", "2g", 0, 0, 0.406], ["Cu", "1d", 0.5, 0.5, 0.5], ["Au", "2h", 0.5, 0.5, 0.1025], ["Au", "2h", 0.5, 0.5, 0.3057]]}}, "values": {"formation_energy_eV_per_atom": -0.738, "energy_above_hull_meV_per_atom": 8, "cohesive_energy_eV_per_atom": 4.51, "band_gap_eV": 0.0, "states_at_fermi_level_per_eV_per_atom": 0.59, "unenhanced_sommerfeld_coefficient_mJ_per_K2_per_mol_of_atoms": 1.38, "density_g_per_cm3": 9.45, "volume_Å3_per_atom": 18.91, "magnetic_order": "none", "formation_energy_with_spin_orbit_eV_per_atom": -0.765, "band_gap_with_spin_orbit_eV": 0.0, "states_at_fermi_level_with_spin_orbit_per_eV_per_atom": 0.62, "dimensions_of_bonding": 3, "is_polar": false, "nearest_neighbours_Å": {"Sc–Cu": 2.84, "Sc–Au": 2.91}, "neighbours": {"Sc1": "8 Au at 2.94 Å and 6 Sc (4 at 3.35 and 2 at 3.42 Å)", "Sc2": "8 Au (4 at 2.91 and 4 at 2.93 Å) and 6 Sc (4 at 3.35 and 2 at 3.42 Å)", "Sc3": "4 Cu at 2.84 Å, 4 Au at 2.92 Å and 6 Sc (1 at 3.14, 4 at 3.35 and 1 at 3.42 Å)", "Cu": "8 Sc at 2.84 Å and 2 Au at 3.27 Å", "Au1": "8 Sc (4 at 2.91 and 4 at 2.94 Å) and 6 Au (4 at 3.35, 1 at 3.41 and 1 at 3.46 Å)", "Au2": "8 Sc (4 at 2.92 and 4 at 2.93 Å), 1 Cu at 3.27 Å and 5 Au (4 at 3.35 and 1 at 3.41 Å)"}, "shortest_distances_of_other_pairs_Å": {"Cu–Cu": 3.35}, "lowest_mixture_of_other_formulas": [{"formula": "ScAu", "space_group": "Cmcm", "share_of_atoms": 0.657, "formation_energy_eV_per_atom": -0.86, "structure_is_by_analogy": true}, {"formula": "Sc2Au", "space_group": "Pnma", "share_of_atoms": 0.214, "formation_energy_eV_per_atom": -0.715, "structure_is_from": "the Materials Project"}, {"formula": "Sc2Cu7", "space_group": "C2/m", "share_of_atoms": 0.129, "formation_energy_eV_per_atom": -0.219, "structure_is_from": "our own calculations"}], "energy_above_that_mixture_meV_per_atom": 8}, "notes_on_the_results": {"notes": ["The ScAu in the mixture lies 5 meV per atom below a measured form, which is in space group Pm-3m (COD 1510291).", "The relaxed crystal is itself among the listed phases, one from Alexandria.", "No lower state came from starting with parallel or opposed spins."]}, "run_times": {"relaxation_and_ground_state": ["The learned potential PET-MAD, first guess at the structure, which DFT may not use (10 atoms): 11 s on 4 vCPUs (AMD EPYC).", "Our DFT code, r²SCAN single point, 10 runs (10 atoms): from 10 s (256 k-points, light settings) to 35 s (256 k-points, spin-polarised, light settings) on 4 vCPUs (AMD EPYC), summing to 3.5 min.", "Our DFT code, r²SCAN single point, 2 runs (20 atoms, 128 k-points, spin-polarised, light settings): 14 to 17 s each on 16 vCPUs (AMD EPYC).", "Our DFT code, r²SCAN relaxation (10 atoms, 256 k-points, 4 steps): 10 s on 16 vCPUs (AMD EPYC).", "Our DFT code, r²SCAN single point with band energies (10 atoms, 288 k-points, bands at 141 k-points): 11 s on 16 vCPUs (AMD EPYC).", "Our DFT code, r²SCAN single point with density of states (10 atoms, 98 k-points, 784-point k-mesh for the density of states): 26 s on 4 vCPUs (AMD EPYC).", "Our DFT code, r²SCAN+SOC single point with density of states (10 atoms, 98 k-points, 784-point k-mesh for the density of states): 24 s on 16 vCPUs (AMD EPYC).", "Together these used 37 vCPU-minutes."]}}